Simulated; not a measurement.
{"formula": "TiPt5Zn4", "space_group": "P4/mmm", "property": "altermagnetism and spin splitting", "method": {"name": "r²SCAN", "program": "dft", "known_error": "Its classing of a given order agreed with a second analysis for all 137 antiferromagnets in our tests, so it is as sure as the calculated order and structure."}, "notes": ["The values leave out spin–orbit coupling.", "The remaining notes are on the crystal's structure and ground state.", "r²SCAN can give a metal moments that are too large, or that the real one lacks, and can choose the wrong order."], "caution": "The crystal's structure or ground state is in some doubt; see the notes after the results.", "structure": {"cell": {"a": 2.859, "c": 17.624}, "sites": [["Ti", "1a", 0, 0, 0], ["Pt", "1d", 0.5, 0.5, 0.5], ["Pt", "2h", 0.5, 0.5, 0.1047], ["Pt", "2h", 0.5, 0.5, 0.303], ["Zn", "2g", 0, 0, 0.2062], ["Zn", "2g", 0, 0, 0.4018]], "relaxed_in": "r²SCAN", "starting_structure": "a calculated one from the Alexandria database"}, "values": {"is_altermagnet": false, "largest_spin_moment_within_a_sphere_μB": 0.64}, "ground_state": {"method": "r²SCAN", "program": "dft", "energy_above_hull_meV_per_atom": 24, "magnetic_order": "antiferromagnetic", "kind_of_order_is_decided_in_this_method": false}, "notes_on_the_results": {"notes": ["In the calculated order, spins are parallel out to 17.39 Å, and opposed in all of the Ti–Ti pairs at 17.62 Å and in all at 17.85 Å. The real crystal's pattern can be another.", "It isn't an altermagnet, since a translation takes one spin's atoms to the other's, which makes the two spins' bands the same at every k-point. None of the orders that were searched is one.", "The remaining notes are on the crystal's structure and ground state.", "The magnetic order is undecided, since the lowest states are too close to rank with confidence."]}}